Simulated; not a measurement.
{"defect": "a dangling bond on Ge, backed by two Si and one Ge", "passivant": "P in place of the Ge", "place": "0.9 Å into the Si₀.₅Ge₀.₅ from interface 1, relaxed Si₀.₅Ge₀.₅(001) under SiO₂", "stack": "SiO₂ on relaxed Si₀.₅Ge₀.₅(001)", "series": ["one dangling bond's passivants (at H106, a dangling bond on Ge, backed by two Si and one Ge) in a stack of SiO₂ on relaxed Si₀.₅Ge₀.₅(001), by the passivant", "P in place of the Ge on the dangling bonds in a stack of SiO₂ on relaxed Si₀.₅Ge₀.₅(001)"], "model": "The clean cell has 212 atoms and is 11.1 × 11.1 Å in the plane. It repeats 18 Å of Si₀.₅Ge₀.₅ and 12 Å of amorphous SiO₂, with no vacuum. In the plane the Si₀.₅Ge₀.₅ has r²SCAN's lattice constant (a = 5.550 Å). The alloy is ordered, but its atoms that bond to the film's anions are all Si, and those that bear H are Ge. Its band edges are those of a 16-atom cell, which in r²SCAN lay within 0.06 eV (about 10% of the gap) of the mean of six random 64-atom ones. The film is one small, fully bonded network of about 2.2 g/cm³, which stands in for the glass. The channel's atoms with one, two and three bonds to O number 5, 2 and 1 at interface 1, and 4, 3 and 2 at interface 2. The cell is one of 48 networks that were annealed by switching bonds under a model of springs, with four H atoms on chosen sorts of site. The learned potential PET-MAD relaxed the lowest, and r²SCAN chose among eight for a low energy, a clean gap, a small field in the channel and a usual density. The cell was aged until 47 anneals and pushes with PET-MAD proposed nothing that r²SCAN put 0.01 eV lower. r²SCAN then relaxed its atoms and its period. A real interface has many local structures, and this is only one.", "method": "Plane-wave PAW DFT in our DFT code, with waves that fade out about a cutoff of 510 eV and end at 561, the one k-point (¼, ¼, ¼) and 0.01 eV of Gaussian smearing. The meta-GGA r²SCAN and the screened hybrid HSE06 each relaxed all the atoms, at a fixed lattice. The learned potential PET-MAD, which knows no charge, relaxed 10 starts of the bare defect and 15 with the passivant, and proposed their forms. Rough neutral single points, and then the relaxed states' orbitals, suggested which charges could be stable with the Fermi level between about -1.6 and 2.5 eV on HSE06's scale below. No charge past ±4 was tried, nor past ±2 in a cell that differs from the clean one only by an O atom or an added H. r²SCAN relaxed the likeliest forms, and any that were built by rule, with the charge +3, +2, +1, 0 or −1 when bare and 0, −1 or −2 with the passivant. HSE06 relaxed the lowest of them, and further starts. Each charge's lowest state was then solved again with a free spin and a search for lower electronic states. A charge counts only if it stays at the defect, and its periodic images are removed by this study's own solution of Komsa and Pasquarello's model for layered dielectrics. The single points are only of the charges that HSE06 holds. So small a cell can't show a shallow level. A layer's band edges are calculated apart, in the same functional on a k-mesh, and lined up by the potential at its inner atoms. They are the bulk material's, and lack a thin layer's confinement, though a monolayer's are those of the lone sheet. A crystal's have r²SCAN's shift from spin–orbit coupling, which nothing else has, and a glass's lie in the tails of its bands. No energy has vibrations or temperature.", "known_errors": "Against 10 measured activation energies of H₂'s reaction with dangling bonds and of the H's loss, with zero-point terms, HSE06 was 0.35 eV off on average (16% of their size). That missed our marks, but beat predicting no change between like cases. The others' mean misses were: HISS 0.36 eV (17%), r²SCAN 0.39 eV (18%). At the Si and Ge of a channel, its barriers counted from H₂ in the gas were on average 0.33 eV too low (21%), and its energies to free an H atom 0.48 eV too high (18%). Some of the measured barriers count from H₂ dissolved in the oxide, which could move that first error by 0.1 eV (6%) either way. Those are all in Si, SiGe, SiC or SiO₂, and no other material's, passivant's or step's energy was checked. r²SCAN's anharmonic X–H stretches were on average 2.6% from 12 measured ones, some of them on free surfaces. That failed our check, as it did no better between like cases than predicting no change. Against 10 measured levels of dangling bonds at Si and SiC under SiO₂, HSE06 was 0.58 eV off on average (28% of the gap). That failed our check, as it did no better between like cases than predicting no change. On Si its +1/0 levels were on average 0.31 eV too low (28%), and its 0/−1 levels 0.13 eV too high (12%). On SiC those of a C adatom over a second-layer C, which may not be the measured centre, were 2.01 eV too high (62%). Against 46 measured levels of main-group defects in bulk crystals, placed in the middle of such stacks' channels, HSE06 gave a value for 43, and was 0.13 eV off on average (7% of the gap). That missed our marks, but beat predicting no change between like cases. Against 24 measured levels of transition metals placed likewise, HSE06 was 0.18 eV off on average (13% of the gap). That passed our check. Against 9 measured levels in insulators, which are less surely assigned, HSE06 gave a value for 7, and was 0.54 eV off on average (8% of the insulator's calculated gap), mostly too low. That missed our marks, but beat predicting no change between like cases. Against 36 measured valence offsets at insulators, HSE06 was 0.73 eV off on average (36% of their size), mostly too low. That missed our marks, but beat predicting no change between like cases. HSE06's isotropic hyperfine couplings were a median of 22% from 9 measured ones. That missed our marks, but beat predicting no change between like cases. This stack's HSE06 barrier for electrons from Si₀.₅Ge₀.₅ into amorphous SiO₂, as a mean over its interfaces, is 0.82 eV (27%) under one laboratory's measurement. A 4×4 k-mesh moved r²SCAN's formation energies of seven defects by up to 0.03 eV (about 1%) in a stack on Si that is 12 Å wide, and a Si vacancy's by 0.18 eV (about 5%) in one of 11 Å. The search for forms had one round unless the method says two, and it can miss a lower one, above all in a glass. After one round, a harder search put some charge over 0.1 eV lower in r²SCAN in 18 of 70 random defects, by 0.55 eV on average (19% of those formation energies) and up to 1.3. After two, a third round did so in 8 of 50 others, by 0.47 eV on average (23% of those formation energies) and up to 1.0. A state with fewer than two unpaired electrons had our DFT code's light search for lower electronic states, and its standard one lowered none of 180 such states. In 139 defects, VASP's r²SCAN levels on the same structures differed by 0.02 eV on average (0.8% of the first layer's HSE06 gap). In 73 cases drawn at random, a wider search from another seed found a passivated form over 0.1 eV lower in r²SCAN for 21, by up to 3.44 eV (74% of its binding energy). In 69 cases, VASP's r²SCAN binding energy on the same structures differed by 0.03 eV on average (0.5%).", "notes": ["Bare: At a level outside the gap of Si₀.₅Ge₀.₅, one of the two charges would in time give its carrier to those bands. It stays at the defect here, since this thin cell's gap is wider or its own atoms hold it.", "With the passivant: Other charges were tried only in r²SCAN, which gave none that HSE06 took up. This cell can't show a shallow level."], "conventions": "Edges, levels and orbitals count from each functional's own valence edge of Si₀.₅Ge₀.₅, where that layer comes nearest to the bare defect. A built-in field makes that edge vary with depth, which moves any energy that changes the charge. A binding energy is what it takes to remove the passivant, and a reaction energy is negative where passivation gives energy off. A solid element has its r²SCAN structure, a dense k-mesh, and no spin unless it's Cr, Mn, Fe, Co or Ni. An energy at an edge or at mid-gap has the Fermi level there in Si₀.₅Ge₀.₅, and each defect in its lowest held charge. Atoms keep their numbers in the clean stack, added ones follow those, and z runs across the layers. Each near atom is at its periodic image nearest the defect, so a bond may cross the cell's edge. An IAO charge is an atom's charge in our DFT code's intrinsic atomic orbitals.", "band_edges_eV": {"HSE06": {"Si₀.₅Ge₀.₅": {"valence": 0.0, "conduction": 0.93}, "amorphous SiO₂": {"valence": -4.28, "conduction": 3.19}}, "HISS": {"Si₀.₅Ge₀.₅": {"valence": 0.0, "conduction": 1.18}, "amorphous SiO₂": {"valence": -4.83, "conduction": 3.71}}, "TASK": {"Si₀.₅Ge₀.₅": {"valence": 0.0, "conduction": 0.9}, "amorphous SiO₂": {"valence": -4.03, "conduction": 4.47}}, "r²SCAN": {"Si₀.₅Ge₀.₅": {"valence": 0.0, "conduction": 0.6}, "amorphous SiO₂": {"valence": -3.65, "conduction": 2.71}}, "G₀W₀ from HSE06, in the bulk crystal, on HSE06's scale, with no like correction to the defect's levels": {"known_error": "G₀W₀'s edges aren't shown to be better than the hybrids'. It has no vertex terms or vibrations, its gap of Si is 1.41 eV, or 26% over the 1.12 measured at room temperature, and a start from r²SCAN made seven crystals' gaps 6 to 15% narrower.", "Si₀.₅Ge₀.₅": {"valence": -0.55, "conduction": 0.62}}}, "reaction_energy_at_mid-gap_eV": {"exchanging atoms with black P and Ge": {"HSE06": -1.01, "HISS": -1.2, "r²SCAN": -0.91}}, "effect on the gap of Si₀.₅Ge₀.₅": {"bare, it has a deep level in the gap; with the passivant, it is neutral across the gap": ["HSE06", "HISS", "r²SCAN"]}, "lowest_held_charges_as_the_Fermi_level_rises_through_that_gap": {"bare": {"HSE06": ["0", "−1"], "HISS": ["0", "−1"], "TASK": ["0", "−1"], "r²SCAN": ["0", "−1"]}, "passivated": {"HSE06": ["0"], "HISS": ["0"], "r²SCAN": ["0"]}}, "charge_transition_levels_eV": {"bare": {"+1/0": {"HSE06": -0.4, "HISS": -0.32, "TASK": -0.67}, "0/−1": {"HSE06": 0.3, "HISS": 0.6, "TASK": 0.15, "r²SCAN": 0.09}}, "passivated": "No deep level was found."}, "agreement_of_the_functionals": {"all_give_the_reaction_with_the_elements_one_sign": true, "all_give_one_effect_on_the_gap": true}, "bare_at_mid-gap_in_HSE06": [{"charge": "−1", "net_spin_moment_mu_B": 0, "atoms": [{"atom": "Ge102", "bonds_angstrom": {"Si105": 2.451, "Si94": 2.457, "Ge91": 2.526}, "bond_angles_degrees": [95.3, 95.3, 102.4], "iao_charge": -0.31, "iao_charge_in_the_clean_stack": -0.05}], "largest_move_of_a_host_atom_angstrom": {"within 5 Å": 0.46, "beyond": 0.05}, "localised_orbitals": [{"eV": -0.18, "spin": "both", "filling": 1.0, "share_on_the_near_atoms": 0.66, "largest_shares": {"Ge102": 0.39, "Si94": 0.08}}], "included_correction_for_periodic_images_eV": 0.05}], "passivated_in_HSE06": [{"charge": "0", "net_spin_moment_mu_B": 0, "atoms": [{"atom": "P213", "bonds_angstrom": {"Si105": 2.291, "Si94": 2.3, "Ge91": 2.4}, "bond_angles_degrees": [103.4, 104.3, 109.7], "iao_charge": -0.28}], "new_bonds_angstrom": {"Ge91–P213": 2.4, "Si94–P213": 2.3, "Si105–P213": 2.29}, "largest_move_of_a_host_atom_angstrom": {"within 5 Å": 0.3, "beyond": 0.12}, "included_correction_for_periodic_images_eV": 0.0, "near_atoms_angstrom": {"P213": [0.0, 0.0, 0.0], "Si105": [-1.1, 1.28, 1.55], "Si94": [-1.52, -0.94, -1.44], "Ge91": [1.16, 1.62, -1.34], "O143": [-2.26, 2.1, 0.82], "O209": [-0.06, 2.36, 2.18], "O158": [2.13, 1.06, 2.22], "O150": [-1.81, 0.5, 2.79], "O212": [-1.52, -3.14, 0.77], "Si101": [-2.73, -2.47, -0.14], "Ge86": [-0.21, -2.46, -2.81], "Si81": [2.62, 0.24, -2.73], "Si113": [1.52, 2.53, 2.47], "Si85": [-2.95, 0.39, -2.79], "Ge88": [-0.22, 2.94, -2.91], "Si99": [1.99, 3.65, -0.22], "Si133": [3.62, 0.49, 2.3]}}], "charges_tried_and_not_held_with_the_passivant": {"r²SCAN": {"−1": "an electron lay in the stack's own empty states, wholly or in part", "−2": "an electron lay in the stack's own empty states, wholly or in part"}}, "run_times": ["r²SCAN relaxation in our DFT code, 10 runs (211 to 212 atoms): 49 to 766 s each on 16 vCPUs (AMD EPYC, Intel Xeon).", "search of the defect's forms with the learned potential PET-MAD, 2 runs (211 atoms): 143 to 168 s each on 16 vCPUs (AMD EPYC, Intel Xeon).", "r²SCAN single point with a search for lower states in our DFT code, 7 runs (211 to 212 atoms): 142 to 864 s each on 16 vCPUs (AMD EPYC, Intel Xeon).", "r²SCAN rough single points on the proposed forms in our DFT code, 2 runs (211 atoms): 65 to 113 s each on 16 vCPUs (AMD EPYC).", "HSE06 relaxation in our DFT code, 4 runs (211 to 212 atoms): 351 to 678 s each on 16 vCPUs (AMD EPYC, Intel Xeon).", "HSE06 single point with a search for lower states in our DFT code, 2 runs (211 to 212 atoms): 34 to 36 s each on one H100.", "HSE06 single point with a search for lower states in our DFT code, 3 runs (211 atoms): 493 to 1,040 s each on 32 vCPUs (AMD EPYC, Intel Xeon).", "HISS single point with a search for lower states in our DFT code, 4 runs (211 to 212 atoms): 46 to 56 s each on one H200.", "TASK single point with a search for lower states in our DFT code, 4 runs (211 to 212 atoms): 108 to 327 s each on 16 vCPUs (AMD EPYC, Intel Xeon).", "r²SCAN relaxation in our DFT code, 6 runs (211 atoms): 12 to 20 s each on one H100.", "r²SCAN single point with a search for lower states in our DFT code (211 atoms): 12 s on one H100.", "HSE06 relaxation in our DFT code (211 atoms): 15 s on one H100.", "HISS single point with a search for lower states in our DFT code (211 atoms): 49 s on one H100."]}